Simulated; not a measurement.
{"material": "amorphous Si₈₁K₁₃Ti₆ oxide", "nominal_atomic_percent": {"K": 4.63, "O": 64.35, "Si": 28.88, "Ti": 2.14}, "how_its_cells_were_made": "The learned potential PET-MAD-S 1.6 cooled 6 melts of about 100 atoms (starting temperature 4100 to 4500 K) at 90 to 98 K/ps, with its pressure corrected to DFT's, to 45% of their starting temperature, and then to 300 K in a few ps. VASP, in r²SCAN+rVV10 without spin, then relaxed each glass's atoms and volume at 0 K. Springs kept the hot anions from pairing. So fast a quench leaves more disorder than a real glass has, and the composition may really crystallise or unmix.", "cell": "Number 5 of 6. One cell's values scatter about the glass's.", "atoms_in_the_cell": {"K": 4, "O": 64, "Si": 29, "Ti": 2}, "structure": {"method": "A learned potential's quench, last relaxed in r²SCAN+rVV10 by our DFT code.", "cubic_cell_side_angstrom": 11.218, "positions_angstrom": {"K": [[9.44, 9.81, 8.81], [6.34, 0.73, 8.94], [7.15, 8.92, 0.77], [0.95, 0.89, 2.26]], "O": [[2.37, 8.85, 0.2], [9.81, 7.08, 0.6], [2.24, 0.12, 7.34], [5.38, 6.06, 3.23], [1.75, 5.8, 7.97], [0.33, 8.3, 4.91], [9.39, 2.31, 11.2], [7.5, 10.33, 3.39], [1.27, 4.48, 5.68], [3.26, 2.08, 1.21], [6.01, 5.24, 5.67], [10.61, 0.18, 0.06], [9.39, 7.14, 9.19], [10.3, 5.64, 2.79], [3.07, 0.36, 4.18], [6.44, 7.68, 5.08], [2.84, 9.24, 5.26], [5.35, 6.08, 0.58], [0.86, 7.49, 1.93], [3.13, 9.57, 9.02], [7.17, 3.71, 11.2], [1.27, 8.84, 7.28], [8.53, 1.14, 4.59], [3.49, 7.31, 2.05], [9.75, 8.17, 2.99], [8.03, 5.43, 7.7], [7.51, 8.06, 7.57], [0.04, 1.77, 9.23], [2.42, 9.55, 2.69], [10.55, 2.65, 5.47], [4.13, 10.87, 11.16], [9.43, 0.44, 2.07], [8.97, 8.47, 5.52], [8.2, 10.94, 10.67], [6.76, 10.02, 5.87], [3.64, 1.46, 9.24], [3.7, 4.63, 6.55], [8.09, 3.1, 6.31], [3.66, 2.96, 3.74], [2.36, 6.83, 5.73], [4.95, 9.75, 3.77], [1.36, 4.03, 9.82], [0.65, 10.46, 9.22], [4.85, 8.43, 10.48], [4.12, 1.74, 6.64], [7.39, 1.35, 1.17], [5.05, 6.21, 8.14], [9.52, 4.83, 10.46], [3.18, 6.06, 10.17], [8.25, 3.07, 8.93], [10.01, 5.2, 5.42], [7.92, 5.98, 3.91], [10.86, 3.95, 7.72], [0.5, 6.42, 10.19], [3.5, 4.7, 1.86], [1.93, 0.87, 10.9], [5.6, 3.12, 2.03], [5.78, 0.87, 4.51], [6.93, 6.75, 9.83], [8.85, 3.58, 3.75], [10.1, 10.41, 4.2], [6.0, 3.77, 7.73], [5.2, 1.94, 10.95], [1.9, 2.69, 7.65]], "Si": [[3.63, 1.25, 10.95], [6.36, 2.48, 0.74], [6.41, 6.19, 4.44], [3.61, 9.46, 10.56], [11.0, 4.09, 6.1], [7.63, 3.85, 7.66], [9.28, 5.13, 3.94], [0.51, 0.55, 10.23], [2.99, 1.51, 7.77], [6.24, 10.54, 4.39], [3.99, 3.19, 2.16], [10.11, 8.82, 4.43], [7.42, 8.52, 6.02], [7.89, 6.8, 8.57], [8.88, 0.01, 3.48], [0.7, 3.11, 8.65], [10.12, 6.33, 10.4], [10.52, 7.08, 2.06], [8.97, 2.6, 5.04], [1.68, 8.28, 5.81], [1.83, 10.05, 8.21], [3.34, 9.99, 3.94], [2.3, 5.42, 6.51], [8.92, 0.75, 0.46], [4.45, 6.01, 1.9], [8.6, 3.49, 10.49], [1.77, 5.6, 9.58], [5.17, 5.03, 7.07], [2.26, 8.26, 1.69]], "Ti": [[4.18, 1.64, 4.83], [5.02, 6.64, 10.06]]}}, "density": {"method": "The volume that VASP's r²SCAN+rVV10 gave after the learned potential's quench.", "known_error": "It was 4% from the measured density (root mean square) in 45 oxide glasses and dense films.", "g_per_cm3": 2.46}, "thermal_conductivity": {"method": "Calculated by the harmonic theory of Allen and Feldman, in r²SCAN+rVV10 without spin, by our plane-wave PAW DFT code. That relaxed the cell's atoms again at its volume, to 0.003 eV/Å, and found its force constants by perturbation theory, at 500 eV and Γ. They were interpolated to 4×4×4 wavevectors, with the long-ranged forces of the Born charges. A mode's diffusivity sums its couplings to the others by the heat flux, and we gave that sum's delta function a Gaussian's standard deviation of 1.5 meV, which is four spacings of the lower half of the modes. The modes have Bose–Einstein statistics, and the structure is frozen at every temperature. Anharmonicity, the long free paths of sound waves, any electrons' heat and a film's interfaces are left out.", "known_error": "It usually reads low, and it failed its check on films. For about 55 bulk oxide glasses at room temperature, it gave a median 0.8 of the measured value, and 0.65 to 1.1 for eight in ten. About a quarter of those were measured as diffusivities, which we multiplied by our own heat capacities. For 19 oxide and nitride films the median was 0.8 too, but that range was 0.5 to 1.6, and it predicted the changes between one laboratory's films no better than assuming none. In–Zn and In–Ga–Zn oxides read 0.45 to 0.75, and no oxide of Hf or Zr could be checked. Other temperatures are nearly unchecked, and the cold values can be much lower still, as Si₃N₄'s was at 100 K.", "at_300_k_w_per_m_k": 0.908, "along_x_y_and_z_at_300_k_w_per_m_k": [0.993, 0.805, 0.925], "by_temperature_w_per_m_k": {"100 K": 0.445, "150 K": 0.625, "200 K": 0.75, "250 K": 0.84, "300 K": 0.908, "400 K": 1.0, "500 K": 1.06, "600 K": 1.1}}, "dielectric_response": {"method": "Perturbation theory in r²SCAN+rVV10 by our DFT code, on a shifted 2×2×2 mesh, with the ions' part from the harmonic modes at Γ. One soft mode can dominate that part in a cell.", "known_error": "These weren't themselves checked against measurements. In 356 oxide cells both constants were a median 2% above those of a method in VASP, whose static constant erred by about 25% against measured oxides. That one was 1.6 to 1.8 times too high for five of nine films with much La or Zr, and only 0.4 to 0.6 of the four highest measured constants, those of Nb₂O₅, SrTa₂O₆, LaLuO₃ and a bismuth borate.", "electronic_dielectric_constant": 2.36, "static_dielectric_constant": 5.44, "mean_born_charges_e": {"K": 1.19, "O": -1.69, "Si": 3.3, "Ti": 3.89}}, "run_times": ["r²SCAN+rVV10 relaxation, perturbation theory with a field and Allen–Feldman sums in our DFT code (99 atoms): 446 s on 16 vCPUs (AMD EPYC)."]}